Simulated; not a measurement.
{"formula": "Sr2ScRhO5", "space_group": "Cmc2_1", "property": "electric field gradients and quadrupole couplings", "method": {"name": "r²SCAN", "program": "dft", "known_error": "In our tests on 74 crystals, 83 quadrupole couplings of various elements lay typically 10% from the measured ones, and within 25% four times in five, though small ones can be far off."}, "notes": ["The gradients are for atoms at rest. Vzz is the tensor's principal value of largest size. A coupling is the size of eQVzz/h, for the isotope's tabulated quadrupole moment Q (Stone, IAEA, INDC(NDS)-0833, 2021). A site's number counts its element's sites in the structure's order.", "The remaining notes are on the crystal's structure and ground state.", "In our tests on compounds of Rh, Ir, Pd, Pt or Au with oxygen or a halogen, the gap in r²SCAN was typically 30 to 50% narrower than HSE06's, which may itself be too wide."], "caution": "Some of these results are doubtful; see the notes after them.", "values": {"sites": {"Sr1": {"Vzz_1e21_V_per_m2": -11.7, "asymmetry": 0.42, "isotope": "87Sr", "quadrupole_coupling_size_MHz": 86.3, "highest_NQR_line_MHz": 14.2}, "Sr2": {"Vzz_1e21_V_per_m2": -4.72, "asymmetry": 0.02, "isotope": "87Sr", "quadrupole_coupling_size_MHz": 34.8, "highest_NQR_line_MHz": 5.8}, "Sc": {"Vzz_1e21_V_per_m2": 2.88, "asymmetry": 0.75, "Vzz_axis": "towards a neighbouring O", "isotope": "45Sc", "quadrupole_coupling_size_MHz": 15.3, "highest_NQR_line_MHz": 3.08}, "Rh": {"Vzz_1e21_V_per_m2": -6.35, "asymmetry": 0.49}, "O1": {"Vzz_1e21_V_per_m2": 8.16, "asymmetry": 0.33, "isotope": "17O", "quadrupole_coupling_size_MHz": 5.05, "highest_NQR_line_MHz": 1.48}, "O2": {"Vzz_1e21_V_per_m2": -12.1, "asymmetry": 0.65, "isotope": "17O", "quadrupole_coupling_size_MHz": 7.47, "highest_NQR_line_MHz": 2.09}, "O3": {"Vzz_1e21_V_per_m2": -9.48, "asymmetry": 0.82, "isotope": "17O", "quadrupole_coupling_size_MHz": 5.87, "highest_NQR_line_MHz": 1.6}, "O4": {"Vzz_1e21_V_per_m2": 8.66, "asymmetry": 0.03, "isotope": "17O", "quadrupole_coupling_size_MHz": 5.36, "highest_NQR_line_MHz": 1.61}, "O5": {"Vzz_1e21_V_per_m2": 2.06, "asymmetry": 0.15, "isotope": "17O", "quadrupole_coupling_size_MHz": 1.28, "highest_NQR_line_MHz": 0.381}}}, "structure": {"cell": {"a": 3.411, "b": 13.345, "c": 10.604}, "sites": [["Sr", "4a", 0, 0.1055, 0], ["Sr", "4a", 0, 0.1411, 0.383], ["Sc", "4a", 0, 0.4627, 0.2158], ["Rh", "4a", 0, 0.2182, 0.6567], ["O", "4a", 0, 0.0645, 0.6255], ["O", "4a", 0, 0.2807, 0.0366], ["O", "4a", 0, 0.3063, 0.2752], ["O", "4a", 0, 0.3777, 0.6789], ["O", "4a", 0, 0.4989, 0.3938]], "relaxed_in": "r²SCAN", "starting_structure": "a calculated one from the Alexandria database"}, "ground_state": {"method": "r²SCAN", "program": "dft", "energy_above_hull_meV_per_atom": 117, "magnetic_order": "none"}, "notes_on_the_results": {"notes": ["Where the asymmetry is near 1, Vzz's sign and axis say little."]}, "run_times": {"this_property": ["r²SCAN single point with electric field gradients (18 atoms, 180 k-points): 30 s on 4 vCPUs (AMD EPYC)."]}}